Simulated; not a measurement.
{"formula": "Sr3GeO", "space_group": "Pnma", "property": "point defect", "of": {"defect": "Ge on O's site"}, "method": {"name": "HSE06 supercell at one k-point, with the atoms held where r²SCAN+rVV10 left them after a search in PBEsol, and corrected for its size", "program": "VASP 6.6.1, with our DFT code for the band gap and the permittivities, and pydefect 0.10.1 for the correction", "known_error": "This sort of defect wasn't checked systematically, but donors' levels deeper than 0.1 eV were 0.3 eV from measured ones on average, and anion vacancies' 0.5 eV."}, "notes": ["Charges from +4 to −2 were calculated, in a supercell of 60 atoms whose images lie 10.1 Å apart. There, at one mean-value k-point, away from Γ, VASP relaxed 26 defect structures with PBEsol, and then, with r²SCAN+rVV10, the best at each charge that the defect held. A relaxation stops, often at its first step in the second functional, once it is predicted to gain under 4 meV more in the first or 8 meV in the second, and that gain is counted. One that runs out of steps may have up to 50 meV left. The size correction (after Kumagai and Oba) uses a static permittivity of 25 to 28 by axis."], "caution": "Some of these results are doubtful; see the notes after them.", "values": {"host_band_gap_eV": 0.73, "stable_charges": [1, 0, -1, -2], "transition_levels": [{"charges": "+1/0", "above_valence_band_eV": 0.43, "below_conduction_band_eV": 0.31}, {"charges": "0/-1", "above_valence_band_eV": 0.46, "below_conduction_band_eV": 0.27}, {"charges": "-1/-2", "above_valence_band_eV": 0.71, "below_conduction_band_eV": 0.02}]}, "structure": {"cell": {"a": 7.109, "b": 10.06, "c": 7.109}, "sites": [["Sr", "4c", 0.0073, 0.25, 0.0575], ["Sr", "8d", 0.2234, 0.0298, 0.7231], ["Ge", "4c", 0.4804, 0.25, -0.0045], ["O", "4a", 0, 0, 0]], "relaxed_in": "r²SCAN+rVV10", "starting_structure": "a measured one from the Crystallography Open Database"}, "ground_state": {"method": "r²SCAN+rVV10", "program": "our DFT code", "energy_above_hull_meV_per_atom": 0, "magnetic_order": "none"}, "notes_on_the_results": {"notes": ["VASP then ran HSE06 on five of the defect's structures and on the perfect cell, with the atoms held. Those are the states that were stable in r²SCAN or might become so, and the hybrid hasn't tested any other charge. The valence-band top is the perfect cell's highest level, moved by r²SCAN's step from its k-point to the true top, and the gap of 0.7 eV is HSE06's by our DFT code.", "As the Fermi level rises through the gap, the defect's charge goes from +1 to 0, then −1, then −2. (+1/0) lies 0.43 eV above the valence-band top and 0.31 eV below the conduction-band bottom. (0/−1) lies 0.46 eV above the valence-band top and 0.27 eV below the conduction-band bottom. (−1/−2) lies 0.71 eV above the valence-band top and 0.02 eV below the conduction-band bottom.", "Counting from the valence-band top, the study from r²SCAN+rVV10's energies, in the same gap, has (+1/−1) at 0.45 eV; (−1/−2) at 0.70 eV.", "At a charge of −2, it has 6 Sr at 2.80 Å, where O had 6 Sr at 2.55 Å. At a charge of −1, with one unpaired electron and 66% of the atoms' spin on two Ge and four Sr, it has 1 Ge at 2.40 Å and 1 Sr at 2.83 Å, where O had 6 Sr at 2.55 Å (of which 5 Sr are now 2.96 to 5.26 Å away), and lies 3.1 Å off the site, and one Ge atom has moved 1.0 Å away from the defect's site. At a charge of 0, it has 1 Ge at 2.36 Å, where O had 6 Sr at 2.55 Å (of which 6 Sr are now 2.89 to 5.24 Å away), and lies 3.1 Å off the site, and one Ge atom has moved 1.0 Å away from the defect's site. At a charge of +1, with one unpaired electron and 51% of the atoms' spin on one Ge and four Sr, it has 1 Ge at 2.31 Å, where O had 6 Sr at 2.55 Å (of which 6 Sr are now 2.88 to 5.24 Å away), and lies 3.1 Å off the site, and one Ge atom has moved 1.0 Å away from the defect's site.", "At a charge of +3 and −2 at least one starting structure didn't settle, or rearranged the whole cell, and is left out. That near the conduction-band bottom, and at so high a charge, (−1/−2) may not lie in the gap at all, given the error of the correction for the cell's size.", "At a charge of −1, 0 and +1 it has moved so far that it is really an interstitial beside a vacancy. Only the nearest neighbours are listed, so longer bonds may be left out.", "The charge 0 is stable by only 0.02 eV, which is within this method's error, so it may not be stable at all.", "The remaining notes are on the crystal's structure and ground state.", "At its size, the gap in r²SCAN+rVV10 is typically 20 to 40% too narrow, by our tests, and can be under half the real one."]}, "run_times": {"this_property": ["Our DFT code, r²SCAN single point, 2 runs (20 atoms): 15 s (24 k-points) and 24 s (72 k-points) on 4 vCPUs (AMD EPYC).", "Our DFT code, r²SCAN single point with band energies (20 atoms, 54 k-points, bands at 74 k-points): 22 s on 16 vCPUs (AMD EPYC).", "Our DFT code, r²SCAN single point with band energies, 2 runs (20 atoms): 18 s (32 k-points, bands at 4 k-points) and 21 s (54 k-points, bands at 5 k-points) on 4 vCPUs (AMD EPYC).", "Our DFT code, HSE06 single point (20 atoms, 32 k-points): 92 s on 32 vCPUs (AMD EPYC).", "Our DFT code, r²SCAN DFPT Γ-point phonons, permittivity and Born charges with their ground state (20 atoms, 72 k-points): 42 min on 16 vCPUs (AMD EPYC).", "Our DFT code, r²SCAN DFPT permittivity and Born charges with their ground state (20 atoms, 294 k-points, further k-points of its own for the field's response): 8.3 min on 16 vCPUs (AMD EPYC).", "pydefect, finite-size charge corrections, 33 runs: 2 to 3 s each on 4 vCPUs, summing to 81 s.", "Its runs, timed or not, include those on the perfect crystal, and the semilocal search for the defect's structures."]}}